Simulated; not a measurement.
{"formula": "CoCO3", "space_group": "R-3c", "property": "relaxed structure and ground state", "method": {"name": "r²SCANh", "program": "dft", "in_general": "The crystal is relaxed with density functional theory in a plane-wave PAW code, using r²SCANh, a hybrid of r²SCAN with a tenth of exact exchange, with spin. DFT starts from a learned potential's guess (PET-MAD or PET-OMat) where that lies near the starting structure, and from the starting structure too where the guess goes far. A few collinear magnetic orders are tried wherever a moment survives, and the relaxation keeps the starting symmetry unless such an order lowers it. All this is at 0 K, for perfectly ordered crystals, without zero-point energy, spin–orbit coupling, a Hubbard U or long-range dispersion forces. Here r²SCAN relaxes each crystal first and searches its magnetic orders. r²SCANh then relaxes it again on a coarser k-mesh, and its energy is corrected to the usual mesh by the change that r²SCAN shows between the two. That leaves an error of about 2 meV per atom in an insulator, and up to 20 in a metal. Where both functionals give a crystal no moments and a gap of over 0.15 eV, and r²SCAN shows that the coarser mesh displaces its structure, that is corrected in the same way.", "caveats": ["The hcp Co that was compared keeps the crystal's symmetry. In our tests in HSE06, a state of its d orbitals with lower symmetry lay up to 0.11 eV per atom below that, though still above fcc Co."]}, "notes": ["The hcp Co that was compared keeps the crystal's symmetry. In our tests in HSE06, a state of its d orbitals with lower symmetry lay up to 0.11 eV per atom below that, though still above fcc Co."], "values": {"volume_Å3_per_atom": 9.24, "density_g_per_cm3": 4.27, "formation_energy_eV_per_atom": -1.529, "band_gap_eV": 3.34, "least_direct_gap_eV": 3.6, "magnetic_order": "antiferromagnetic", "net_spin_moment_μB_per_formula_unit": 0.0, "largest_atomic_spin_moment_μB": 2.63}, "structure": {"cell": {"a": 4.647, "c": 14.826}, "sites": [["Co", "6b", 0, 0, 0], ["C", "6a", 0, 0, 0.25], ["O", "18e", 0.2756, 0, 0.25]], "relaxed_in": "r²SCANh", "starting_structure": "a measured one from the Crystallography Open Database", "before_relaxation": {"space_group": "R-3c", "cell": {"a": 4.662, "c": 14.963}, "sites": [["Co", "6b", 0, 0, 0], ["C", "6a", 0, 0, 0.25], ["O", "18e", 0.2766, 0, 0.25]]}}, "measured": ["Measured at an unlisted temperature: a = 4.662 Å and c = 14.963 Å (Pertlik, Acta Crystallographica C, 1986; COD 9007713). The relaxed volume is 1.6% smaller. In the measured cell, the relaxed fractional coordinates put every atom within 0.01 Å of its measured place."], "notes_on_the_results": {"notes": ["Relaxed CoCO₃: space group R-3c, 10 atoms in the primitive cell, 9.24 Å³ per atom, 4.27 g/cm³", "Neighbours: Co has 6 O at 2.10 Å [CoO₆ octahedron]. C has 3 O at 1.28 Å. O has 1 C at 1.28 Å and 2 Co at 2.10 Å. The shortest Co–Co distance is 3.65 Å.", "Formation energy: −1.529 eV per atom, from ferromagnetic fcc Co (space group Fm-3m; r²SCANh puts this form 136 meV per atom lower than hcp Co), graphite (space group P6_3/mmc) and O₂ molecules.", "Magnetism: antiferromagnetic, with no net moment. Spins are opposed in all of the Co–Co pairs at 3.65 Å and in none at 4.65 Å. The spins form alternating (001) layers, 2.5 Å apart. The moments within atomic spheres, whose radii are about 0.4 of each atom's shortest bond and so grow with it, are Co ±2.63 μB. r²SCAN searched the magnetic orders from seven collinear starts, and its best with opposed spins was then relaxed in r²SCANh, as were parallel spins. In r²SCANh it lies 6.3 meV per Co below them. In r²SCAN itself, the best order with opposed spins lies 10.4 meV per Co below parallel spins.", "r²SCAN had relaxed the crystal to 9.25 Å³ per atom.", "Band gap (r²SCANh): 3.34 eV, indirect, from the zone-boundary point k = (0, 0.5, 1) to the zone-boundary point k = (0, 0, 1.5). The least direct gap is 3.60 eV, at the zone-boundary point k = (0, 0.5, 1). On this structure r²SCAN's gap is 1.55 eV, and its least direct gap is 1.75 eV. Here k is in the reciprocal axes of the conventional cell."]}, "run_times": {"this_calculation": ["r²SCAN single point, 16 runs: from 4 s (10 atoms, 98 k-points, spin-polarised, light settings) to 15 s (10 atoms, 448 k-points, spin-polarised) on 4 vCPUs (AMD EPYC), summing to 2.4 min.", "r²SCAN relaxation (10 atoms, 108 k-points, spin-polarised, 6 steps): 8 s on 4 vCPUs (AMD EPYC).", "r²SCANh single point, 2 runs (10 atoms, 4×4×4 k-mesh, spin-polarised): 9 to 24 s each on 16 vCPUs (AMD EPYC).", "PBEsol+U single point, 4 runs (10 atoms, 25 k-points, spin-polarised): 4 s each on 4 vCPUs (AMD EPYC), summing to 16 s.", "PBEsol+U search for the lowest filling of the orbitals, 2 runs (10 atoms, 25 k-points, spin-polarised, light settings): 5 to 7 s each on 4 vCPUs (AMD EPYC).", "r²SCANh single point, 2 runs (10 atoms, 4×4×4 k-mesh, spin-polarised): 30 to 70 s each on 16 vCPUs.", "r²SCANh relaxation, 2 runs (10 atoms, 4×4×4 k-mesh, spin-polarised, 4 steps): 20 to 21 s each on 16 vCPUs (AMD EPYC).", "r²SCAN single point with band energies, 2 runs (10 atoms, 448 k-points, spin-polarised): 5 s (bands at 88 k-points) and 8 s (bands at 139 k-points) on 16 vCPUs (AMD EPYC).", "r²SCANh single point with band energies (10 atoms, 108 k-points, bands at 1 k-point, spin-polarised): 16 s on 16 vCPUs (AMD EPYC).", "Together these used 66 vCPU-minutes."]}}